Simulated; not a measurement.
{"formula": "NiRuIr", "space_group": "Ama2", "property": "electric field gradients and quadrupole couplings", "method": {"name": "r²SCAN", "program": "our DFT code", "known_error": "These runs use's own PAW data, which differ from the ground state's."}, "notes": ["The gradients are for atoms at rest. Vzz is the tensor's principal value of largest size. A coupling is the size of eQVzz/h, for the isotope's tabulated quadrupole moment Q (Stone, IAEA, INDC(NDS)-0833, 2021).", "Spin–orbit coupling is left out, which can move the gradients at and beside Ir. In our tests it moved some heavy elements' by next to nothing, and Bi's in Bi₂Se₃ by over half."], "caution": "Some of these results are doubtful; see the notes after them.", "structure": {"cell": {"a": 4.287, "b": 4.529, "c": 7.9}, "sites": [["Ni", "4b", 0.25, 0.1708, 0], ["Ru", "4b", 0.25, 0.1748, 0.3386], ["Ir", "4b", 0.25, 0.1763, 0.6636]], "relaxed_in": "r²SCAN", "starting_structure": "a calculated one from the Alexandria database"}, "values": {"sites": {"Ni": {"Vzz_1e21_V_per_m2": 1.68, "asymmetry": 0.0, "isotope": "61Ni", "quadrupole_coupling_size_MHz": 6.57, "highest_NQR_line_MHz": 3.28}, "Ru": {"Vzz_1e21_V_per_m2": -2.0, "asymmetry": 0.54, "isotope": "101Ru", "quadrupole_coupling_size_MHz": 22.2, "highest_NQR_line_MHz": 6.35}, "Ir": {"Vzz_1e21_V_per_m2": -4.88, "asymmetry": 0.35, "Vzz_axis": "along a", "isotope": "191Ir", "quadrupole_coupling_size_MHz": 96.3, "highest_NQR_line_MHz": 49.2}}}, "ground_state": {"method": "r²SCAN", "program": "our DFT code", "energy_above_hull_meV_per_atom": 66, "magnetic_order": "none"}, "notes_on_the_results": {"notes": ["By Löwdin's projections in our DFT code, Ir's d orbitals hold 7.86 electrons, and dxy + dx²−y² − (dxz + dyz)/2 − dz² is −0.02, with z along the axis of Vzz. These counts move charge from anions to cations, so they compare only between sites with like neighbours, and to about 0.03 electron. A positive imbalance makes Vzz more positive, but uneven p orbitals, which aren't counted, often outweigh it.", "The gradient at Ir is less sure than the known error says.", "The gradient at Ni is less sure than the known error says. In our repeats of gradients over 0.3 × 10²¹ V/m² that passed our other checks, our DFT code's and VASP's sizes differed by over a quarter at 17 of 48 sites of Ni, against 4% of the sites of most other elements.", "At Ni and Ru, a coarser mesh of k-points may change the gradient by up to a quarter, or by 0.04 × 10²¹ V/m² where it is small."]}, "run_times": {"this_property": ["Our DFT code, r²SCAN single point with electric field gradients (6 atoms, 5,184 k-points): 3.2 min on 4 vCPUs (Intel Xeon).", "Our DFT code, r²SCAN single point with electric field gradients on a coarser k-mesh as a check (6 atoms, 2,376 k-points): 32 s on 4 vCPUs (Intel Xeon).", "Our DFT code, r²SCAN single point (6 atoms, 1,152 k-points): 86 s on 4 vCPUs (Intel Xeon).", "Together these used 21 vCPU-minutes."]}}